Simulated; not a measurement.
{"formula": "Sr11In7", "space_group": "Fm-3m", "property": "dilute substitutional solute", "of": {"solute": "Al"}, "method": {"name": "r²SCAN supercell, relaxed in a fixed cell and corrected for its strain", "program": "dft", "known_error": "In pure non-magnetic metals, plain r²SCAN missed 22 measured heats of solution by 0.13 eV on average and up to 0.5, 32 changes of volume by 0.6 Å³ and up to 3.8, with transition metals' the worst, and 18 bindings with a vacancy by 0.07 eV and up to 0.2, and all three heats at saturation were 0.3 to 0.7 eV too high; no compound was checked; no magnet was checked in this functional."}, "notes": ["An element's sites are numbered in the order in which the structure lists them."], "caution": "The crystal's structure or ground state is in some doubt; see the notes after the results.", "values": {"replaces": "In", "site": ["In", "32f", 0.19, 0.19, 0.19], "heat_of_solution_from_its_element_eV": -0.37, "chemical_potential_of_the_replaced_atom_for_that_heat_from_its_element_eV": -0.97, "heat_of_solution_at_saturation_eV": 0.03, "change_of_volume_Å3_per_solute_atom": -7.9}, "structure": {"cell": {"a": 17.815}, "sites": [["Sr", "4a", 0, 0, 0], ["Sr", "4b", 0.5, 0.5, 0.5], ["Sr", "32f", 0.3705, 0.3705, 0.3705], ["Sr", "48h", 0, 0.1677, 0.1677], ["In", "24e", 0.2813, 0, 0], ["In", "32f", 0.19, 0.19, 0.19]], "relaxed_in": "r²SCAN", "starting_structure": "a calculated one from the Materials Project"}, "ground_state": {"method": "r²SCAN", "program": "dft", "energy_above_hull_meV_per_atom": 11, "magnetic_order": "antiferromagnetic"}, "notes_on_the_results": {"notes": ["One atom of Al took the place of one of In or Sr in an antiferromagnetic supercell of 72 atoms that repeats every 12.6 Å, and the atoms were relaxed in the fixed cell. Each of eight unlike sites was calculated.", "Its heat of solution on In2 is −0.37 eV, counted from fcc Al (space group Fm-3m), so dissolving it gives off heat. That is for the growth of the host that favours the solute most, with a chemical potential, counted from the element at 0 K, of −0.97 eV for In, in equilibrium with solid Sr₃In₂ (structure by analogy) and solid Sr₂₈In₁₁ from the Materials Project. The heat would be −0.01 eV on Sr1, 0.01 eV on In1, 0.01 eV on In1, 1.19 eV on Sr4, 1.20 eV on Sr2, 1.38 eV on Sr4 and 1.70 eV on Sr3, in the growth that favours each. At saturation the heat on In2 is 0.03 eV, with chemical potentials, counted from the elements at 0 K, of −0.40 eV for Al and −0.97 eV for In, in equilibrium with solid Sr₃In₂ (structure by analogy), solid Sr₂₈In₁₁ from the Materials Project and solid Sr₅InAl₅ from OQMD. That heat depends on how stable solid Sr₃In₂ and solid Sr₅InAl₅ really are, for which only a predicted structure was used. The higher the heat at saturation, the less dissolves.", "With the Al on In2, relaxing moves the nearest atoms: 3 In by 0.06 Å inwards; 6 Sr by 0.03 Å inwards on average. The Al ends 0.11 Å off the site, and as nearest neighbours has 3 In at 2.87 Å and 6 Sr at 3.44 to 3.54 Å. By the cell's stress and the host's bulk modulus, each atom of Al would shrink the crystal by 7.9 Å³, or 20% of a mean atom's volume. The Al has next to no moment.", "On Sr1 the Al would change the volume by −42.0 Å³, has a moment of 0.29 μB, and has 12 Sr at 3.91 to 4.09 Å and 6 In at 5.10 to 5.16 Å. On In1 it would change the volume by −4.0 Å³, has a moment of 0.30 μB, and has 9 Sr at 3.58 to 3.88 Å. On In1 it would change the volume by −4.0 Å³, has a moment of 0.28 μB, and has 9 Sr at 3.58 to 3.88 Å. On Sr4 it would change the volume by −27.5 Å³, ends 0.71 Å off the site, has next to no moment, and has 3 In at 2.83 to 2.95 Å.", "No site between the atoms was calculated. Each cell was relaxed again after the Al had been pushed 0.3 Å off its place, so that no symmetry could hold it. That lowered the cell's energy by 0.06 eV for the lone Al on Sr4, 0.09 eV for the lone Al on Sr4 and 0.08 eV for the lone Al on Sr3, and the results above are for those forms. A lower form may still have been missed. Zero-point motion and the entropy of vibrations are left out.", "The remaining notes are on the crystal's structure and ground state.", "DFT often gives a metal weak moments that the real one lacks, so this one's may not be real."]}, "run_times": {"this_property": ["Choice of a supercell: 2 s on 16 vCPUs (AMD EPYC).", "r²SCAN single point, 12 runs (72 atoms, 64 k-points, spin-polarised): 2.5 to 58 min each on 16 vCPUs, summing to 4.2 h.", "r²SCAN single point, 4 runs (72 atoms, 64 k-points, spin-polarised): 42 to 85 min each on 32 vCPUs (Intel Xeon), summing to 4.3 h.", "r²SCAN relaxation in a fixed cell, 28 runs (72 atoms, 8 k-points, spin-polarised): from 77 s (4 steps) to 44 min (9 steps) on 16 vCPUs, summing to 6.2 h.", "Together these used 303 vCPU-hours.", "Its runs, timed or not, include those on the perfect crystal, but not any shared ones behind its elements' energies and its competing phases."]}}